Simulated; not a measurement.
{"formula": "Y2In", "space_group": "P6_3/mmc", "property": "relaxed structure and formation energy", "method": {"name": "r²SCAN", "program": "dft", "known_error": "On alloys and other crystals with few anions or none in our tests, it missed measured formation enthalpies by 0.05 eV per atom and volumes by 1.5% on average. Its competing phases and elements may have used one too. Put on one zero, their energies agreed within 0.13 meV per atom in nine of ten, but about one magnetic run in fifty ended in another state."}, "notes": ["A learned potential took the relaxation's first steps, and DFT finished it. No distortion of lower symmetry was looked for, except any that an order of spins or orbitals brings, so the crystal may be unstable against one.", "The hull is built from a list of measured and predicted phases of these elements, in the same method. Most of those were relaxed by a learned potential and then loosely by DFT, which in a few left the potential's cell as it was.", "In our tests the cohesive energies of 22 transition metals missed by 0.4 eV per atom on average, and a compound carries its elements' errors in proportion.", "The states at the Fermi level are averaged over about 0.1 eV.", "A label such as Y1 counts that element's sites, in the structure's order.", "r²SCAN can give a metal moments that are too large, or that the real one lacks, and can choose the wrong order."], "caution": "Some of these results are doubtful; see the notes after them.", "structure": {"cell": {"a": 5.399, "c": 6.756}, "sites": [["Y", "2a", 0, 0, 0], ["Y", "2c", "1/3", "2/3", 0.25], ["In", "2d", "1/3", "2/3", 0.75]], "relaxed_in": "r²SCAN", "before_relaxation": {"source": "a measured one from the Crystallography Open Database", "space_group": "P6_3/mmc", "cell": {"a": 5.37, "c": 6.79}, "sites": [["Y", "2a", 0, 0, 0], ["Y", "2c", "1/3", "2/3", 0.25], ["In", "2d", "1/3", "2/3", 0.75]]}}, "values": {"formation_energy_eV_per_atom": -0.496, "energy_above_hull_meV_per_atom": 0, "cohesive_energy_eV_per_atom": 4.04, "band_gap_eV": 0.0, "states_at_fermi_level_per_eV_per_atom": 0.59, "unenhanced_sommerfeld_coefficient_mJ_per_K2_per_mol_of_atoms": 1.39, "density_g_per_cm3": 5.7, "volume_Å3_per_atom": 28.43, "magnetic_order": "antiferromagnetic", "kind_of_order_is_decided_in_this_method": false, "net_moment_μB_per_formula_unit": 0.0, "dimensions_of_bonding": 3, "is_polar": false, "nearest_neighbours_Å": {"Y–In": 3.12, "Y–Y": 3.38}, "neighbours": {"Y1": "8 Y (2 at 3.38 and 6 at 3.55 Å) and 6 In at 3.55 Å", "Y2": "5 In (3 at 3.12 and 2 at 3.38 Å) and 6 Y at 3.55 Å", "In": "11 Y (3 at 3.12, 2 at 3.38 and 6 at 3.55 Å)"}, "lowest_mixture_of_other_formulas": [{"formula": "Y3In2", "space_group": "I4/mcm", "share_of_atoms": 0.833, "formation_energy_eV_per_atom": -0.592, "structure_is_by_analogy": true}, {"formula": "Y", "share_of_atoms": 0.167}], "energy_above_that_mixture_meV_per_atom": -3}, "measured": ["Measured at an unlisted temperature: a = 5.370 Å and c = 6.790 Å (Yatsenko et al., Journal of the Less-Common Metals 90, 95, 1983; COD 1539401). The relaxed volume is 0.6% larger.", "Measured: volume 28.26 Å³/atom (diffraction)."], "notes_on_the_results": {"notes": ["The formation energy is relative to hcp Y (ferromagnetic in r²SCAN, unlike the real metal; the moments lower it by about 40 meV per atom) and tetragonal In.", "Another structure of this formula, one built by analogy with a form of Y₂Al, in space group Pnma, lies 14 meV per atom above the crystal.", "The relaxed crystal is itself among the listed phases, one from the Materials Project, and the Materials Project or the COD lists a sample in its space group.", "The magnetic order is undecided, since the lowest states are too close to rank with confidence.", "In its magnetic order, a distortion strains the crystal by up to 0.3% and shifts atoms by up to 0.09 Å, which is averaged out in the structure that is given."]}, "run_times": {"relaxation_and_ground_state": ["r²SCAN single point, 9 runs: from 11 s (6 atoms, 384 k-points, light settings) to 1.9 min (12 atoms, 192 k-points, spin-polarised, light settings) on 4 vCPUs, summing to 4.5 min.", "r²SCAN single point, 2 runs (spin-polarised): 12 s (12 atoms, 192 k-points, light settings) and 1.8 min (24 atoms, 288 k-points) on 16 vCPUs.", "r²SCAN single point, 2 runs (24 atoms, 96 k-points, spin-polarised, light settings): 4 s each on one H100 GPU.", "r²SCAN relaxation (6 atoms, 294 k-points, spin-polarised, 5 steps): 24 s on 4 vCPUs (Intel Xeon Platinum 8488C).", "r²SCAN relaxation (24 atoms, 60 k-points, spin-polarised, 7 steps): 68 s on 16 vCPUs (AMD EPYC).", "r²SCAN single point, 2 runs (6 atoms, 384 k-points, spin-polarised, light settings): 2.2 to 2.3 min each on 4 vCPUs (Intel Xeon 6975P-C).", "r²SCAN single point with band energies (24 atoms, 288 k-points, bands at 100 k-points, spin-polarised): 8.3 min on 16 vCPUs (Intel Xeon).", "Together these used 3.7 vCPU-hours and 7 s of an H100."]}}